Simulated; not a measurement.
{"formula": "BaGeO3", "space_group": "P2_12_12_1", "property": "point defect", "of": {"defect": "O vacancy", "site": ["O", "4a", 0.2368, 0.1026, 0.5884]}, "method": {"name": "DD-RSH-CAM supercell at one k-point, with the atoms held where r²SCAN left them after a search in PBEsol, and corrected for its size", "program": "VASP 6.6.1, with our DFT code for the band gap and the permittivities, and pydefect 0.10.1 for the correction", "known_error": "Seven anion vacancies' levels were 0.2 eV from measured ones on average."}, "notes": ["Only the nearest neighbours are listed, so longer bonds may be left out.", "In our tests on nine oxides of Zn, Cd or main-group metals, DD-RSH-CAM's gap was always wider than the measured one, by 0.7 eV on average. So this gap may be too wide, and levels may lie nearer one edge or both than is given.", "The remaining notes are on the crystal's structure and ground state.", "A real form can lie above another if it is made at high pressure or temperature. DFT can also misrank two forms, as r²SCAN puts rutile above anatase, and hcp Co above bcc.", "The gap in r²SCAN is typically 20 to 30% too narrow, by our tests."], "caution": "Some of these results are doubtful; see the notes after them.", "values": {"host_band_gap_eV": 7.62, "stable_charges": [2, 0], "further_charges_may_be_stable": true, "transition_levels": [{"charges": "+2/0", "above_valence_band_eV": 4.19, "below_conduction_band_eV": 3.44}]}, "structure": {"cell": {"a": 4.625, "b": 5.735, "c": 12.875}, "sites": [["Ba", "4a", 0.2237, 0.1828, 0.3606], ["Ge", "4a", 0.1742, 0.8074, 0.5762], ["O", "4a", 0.2099, 0.2865, 0.9492], ["O", "4a", 0.2368, 0.1026, 0.5884], ["O", "4a", 0.2443, 0.6156, 0.6757]], "relaxed_in": "r²SCAN", "starting_structure": "a calculated one from the Materials Project"}, "ground_state": {"method": "r²SCAN", "program": "our DFT code", "energy_above_hull_meV_per_atom": 15, "magnetic_order": "none"}, "notes_on_the_results": {"notes": ["Charges from +2 to 0 were calculated, in a supercell of 80 atoms whose images lie 10.9 Å apart. There, at one mean-value k-point, away from Γ, VASP relaxed eight defect structures with PBEsol, and then, with r²SCAN, the best at each charge that the defect held. A relaxation stops, often at its first step in the second functional, once it is predicted to gain under 4 meV more in the first or 8 meV in the second, and that gain is counted. One that runs out of steps may have up to 50 meV left. The size correction (after Kumagai and Oba) uses a static permittivity of 10.2 to 11.7 by axis. Of three sites it is on the one that is lowest at a charge of +2, by 0.50 and 0.86 eV in PBEsol. Its other charges were started only there, and on another site its levels may differ.", "VASP then ran DD-RSH-CAM on three of the defect's structures and on the perfect cell, with the atoms held. Those are the states that were stable in r²SCAN or might become so, and the hybrid hasn't tested any other charge. The valence-band top is the perfect cell's highest level, moved by r²SCAN's step from its k-point to the true top, and the gap of 7.6 eV is DD-RSH-CAM's by our DFT code. DD-RSH-CAM's share of exact exchange falls from 100% at short range to 32% at long range, which is the inverse of the crystal's electronic permittivity, and is half way between at 0.4 Å.", "As the Fermi level rises through the gap, the defect's charge goes from +2 to 0. (+2/0) lies 4.19 eV above the valence-band top and 3.44 eV below the conduction-band bottom. It takes more than one electron at once (negative U), and there the charge +1 lies 0.38 eV higher. No negative state was found to be stable in the gap.", "Counting from the valence-band top, the study from r²SCAN's energies, in HSE06's gap of 5.5 eV, has (+2/0) at 2.37 eV. That puts (+2/0) 3.12 eV below HSE06's conduction-band bottom.", "At a charge of +2, one O atom nearby moves 1.1 Å towards the site, and then has 2 Ge at 1.84 to 1.88 Å, while one other O atom moves 0.9 Å towards the site. At a charge of 0, its nearest Ge (at first 1.72 Å away) moves about 0.3 Å inwards.", "At a charge of 0, DD-RSH-CAM leaves a force of 1.7 eV/Å, net of any in the perfect cell, on an atom, so that state might gain up to some tenths of an eV by relaxing.", "No run was made at a negative charge, since the search stops where PBEsol shows no level of the defect's own for more electrons, so such a state isn't ruled out.", "The remaining notes are on the crystal's structure and ground state.", "The crystal lies 15 meV per atom above another structure of this formula, one from OQMD in space group C2/c."]}, "run_times": {"this_property": ["Our DFT code, r²SCAN DFPT permittivity and Born charges with their ground state (20 atoms, 24 k-points, further k-points of its own for the field's response): 22 s on 16 vCPUs (AMD EPYC).", "Our DFT code, RPA@r²SCAN dielectric matrix at one q-point with its ground state (20 atoms, 4 k-points, 1,425 empty bands, 150 eV screening cutoff): 1.9 min on 16 vCPUs (AMD EPYC).", "Our DFT code, DD-RSH-CAM single point (20 atoms, 18 k-points): 62 s on 16 vCPUs (AMD EPYC).", "Our DFT code, DD-RSH-CAM's screened stand-in single point with band energies (20 atoms, 18 k-points, bands at 2 k-points): 1.8 min on 16 vCPUs (AMD EPYC).", "Our DFT code, r²SCAN single point (20 atoms, 24 k-points): 19 s on 4 vCPUs (Intel Xeon 6975P-C).", "Our DFT code, HSE06 single point with band energies (20 atoms, 18 k-points, bands at 2 k-points): 2.7 min on 16 vCPUs (Intel Xeon).", "Our DFT code, r²SCAN single point with band energies (20 atoms, 64 k-points, bands at 4 k-points): 25 s on 4 vCPUs (Intel Xeon 6975P-C).", "Our DFT code, r²SCAN DFPT Γ-point phonons, permittivity and Born charges with their ground state (20 atoms, 24 k-points, further k-points of its own for the field's response): 7.3 min on 4 vCPUs (Intel Xeon Platinum 8259CL).", "pydefect, finite-size charge corrections, 10 runs: 2 to 3 s each on 4 vCPUs (AMD EPYC), summing to 24 s.", "Its runs, timed or not, include those on the perfect crystal, and the semilocal search for the defect's structures."]}}